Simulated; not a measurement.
{"material": "amorphous Si₇₄H₂₀N₆ at 2.265 g/cm³", "family": "covalent amorphous films", "design": {"base": "Si", "second": "H", "second_percent": 20, "third": "N", "third_percent": 6, "fourth": null, "fourth_percent": 0, "packing": 99}, "nominal_atomic_percent": {"H": 20.0, "N": 6.0, "Si": 74.0}, "method": "One cell of this glass, which learned potentials quenched from the melt and DFT then relaxed. One cell's values scatter about the glass's. Springs hindered gas molecules from forming while it was hot, and where there is Si they also hinder any O from bonding to C or H. The density is an input. So fast a quench leaves far more dangling bonds than a real film has, and the composition may really crystallise or unmix. VASP then calculated the cells in r²SCAN+rVV10 at one k-point, without spin. A cell counts as relaxed if no force is over 0.15 eV/Å. A learned potential proposes how the ions follow a strain or a field, and directions in which it slides are pinned. That can leave one cell's modulus a fifth too high. The moduli are Voigt's averages, an upper bound. Neighbours are counted within 0.4 Å of the sum of their covalent radii but not across four-membered rings, and their means are over the atoms other than hydrogen. The mean bond length averages each kind of bond's median, and leaves out bonds to hydrogen. The formation energy is from the elements' crystals and molecules, whose runs had their own cutoff and k-meshes, with no correction. The electrons' responses are plain r²SCAN's. The spectrum is of independent electrons on a finer mesh, with the empty bands raised by HSE06's shift. The index is at 633 nm, from ε∞ in a finite field, with that spectrum's dispersion. A defect's absorption can pull a cell's index below √ε∞.", "check_against_measurements": {"summary": "Against measurements on deposited films, at their measured densities, this method's mean error, and its root-mean-square error in a change, were: Young's modulus 15% high and 31% (9 cases, and 4 with no value); index 31% high and 76% (10 cases, and 7 with no value); dielectric constant κ 4% low and 23% (13 cases, and 1 with no value). Over amorphous materials of all sorts, they were 1% high and 2% for 50 bond lengths, and 1% high and 13% for 53 coordination numbers. The index did no better than predicting no change. No formation energy or thermal conductivity was compared.", "properties": {"Young's modulus": {"bar": "missed, with an error in a change of 31%, against a bar of 22% and 143% for predicting no change", "least_change_taken_as_resolved": "37%"}, "dielectric constant κ": {"bar": "missed, with an error in a change of 23%, against a bar of 15% and 40% for predicting no change", "least_change_taken_as_resolved": "27%"}, "mean bond length": {"bar": "missed, with an error in a change of 2.7% among films, against a bar of 2% and 22% for predicting no change", "least_change_taken_as_resolved": "4%"}, "mean coordination number": {"bar": "missed, with an error in a change of 13% (15% among films), against a bar of 10% and 69% for predicting no change", "least_change_taken_as_resolved": "17%"}}, "failed": {"refractive index": "an error in a change of 76%, against a bar of 3.5% and 18% for predicting no change"}}, "atoms_in_the_cell": {"H": 23, "N": 7, "Si": 85}, "density_g_per_cm3": 2.265, "youngs_modulus_gpa": 98.948, "mean_coordination": 3.924, "mean_bond_length_angstrom": 2.266, "formation_energy_ev_per_atom": 0.115, "pressure_gpa": 3.854, "bulk_modulus_gpa": 71.759, "shear_modulus_gpa": 38.95, "electronic_dielectric_constant": 11.386, "hse06_gap_between_levels_at_gamma_ev": 1.109, "failures": [], "structure_from_the_learned_potential": {"cubic_cell_side_angstrom": 12.252, "positions_angstrom": {"H": [[4.951, 2.64, 9.365], [6.64, 4.659, 7.76], [8.107, 5.935, 6.552], [4.158, 4.329, 10.801], [11.942, 4.132, 7.007], [7.302, 7.273, 1.174], [8.643, 4.165, 11.525], [7.186, 1.545, 9.669], [11.051, 7.271, 11.794], [10.058, 5.426, 7.09], [4.549, 1.62, 6.968], [8.117, 4.053, 3.001], [6.117, 7.921, 11.727], [6.671, 5.705, 1.471], [6.554, 4.622, 10.938], [9.805, 5.248, 1.827], [9.102, 3.925, 6.531], [7.362, 4.36, 4.988], [8.974, 6.519, 9.068], [6.077, 2.908, 6.285], [4.982, 4.322, 0.534], [9.776, 6.864, 6.061], [9.308, 3.138, 8.728]], "N": [[8.854, 3.342, 12.078], [10.4, 4.165, 4.208], [6.169, 6.673, 4.996], [8.096, 8.579, 5.342], [0.595, 10.918, 10.213], [8.663, 6.337, 3.922], [2.432, 0.274, 7.353]], "Si": [[8.352, 1.707, 4.597], [0.4, 6.966, 6.066], [2.302, 10.954, 10.496], [6.056, 11.415, 6.036], [3.556, 9.423, 3.295], [2.845, 11.763, 0.325], [3.281, 7.158, 3.325], [10.616, 3.342, 9.439], [2.882, 2.992, 3.139], [6.454, 8.195, 5.764], [10.704, 9.158, 3.655], [7.332, 8.561, 1.894], [4.593, 10.29, 12.084], [8.352, 11.678, 2.34], [4.658, 5.926, 4.69], [4.764, 9.64, 5.261], [3.442, 8.837, 10.498], [11.754, 9.619, 1.646], [7.637, 2.728, 0.901], [11.364, 1.663, 2.348], [9.873, 3.147, 5.544], [11.487, 8.908, 5.785], [11.953, 10.566, 7.231], [0.022, 0.313, 10.433], [4.813, 9.371, 8.697], [6.091, 4.349, 1.522], [2.98, 0.97, 4.229], [3.799, 1.618, 12.138], [8.664, 8.059, 3.751], [0.187, 1.777, 0.241], [9.27, 4.957, 3.164], [11.933, 7.505, 0.734], [3.299, 6.822, 1.021], [1.79, 8.502, 0.341], [11.135, 5.609, 9.782], [1.259, 6.286, 4.0], [8.173, 10.249, 0.58], [0.093, 1.964, 8.668], [5.338, 9.759, 1.938], [5.203, 0.535, 4.426], [3.622, 2.16, 9.841], [0.202, 5.645, 2.015], [1.832, 5.139, 0.374], [11.474, 5.479, 7.469], [8.672, 7.939, 8.726], [5.618, 5.639, 8.222], [4.986, 3.951, 3.51], [1.123, 5.425, 10.374], [7.12, 0.059, 9.563], [3.321, 0.091, 8.85], [4.821, 7.215, 11.562], [3.267, 9.324, 6.958], [3.15, 1.586, 6.461], [11.629, 0.412, 4.331], [6.063, 11.949, 2.487], [9.765, 11.183, 4.077], [3.766, 5.543, 6.818], [5.436, 11.538, 8.264], [9.02, 1.588, 2.359], [9.254, 11.562, 9.308], [2.197, 2.928, 0.902], [5.987, 1.07, 0.571], [11.818, 3.744, 3.303], [2.341, 3.73, 6.813], [10.32, 10.345, 12.168], [1.744, 10.452, 2.017], [9.396, 8.219, 6.483], [8.357, 11.889, 5.743], [12.21, 9.529, 9.316], [2.294, 7.286, 7.332], [9.98, 9.419, 10.006], [1.41, 11.546, 4.191], [6.213, 2.534, 4.853], [10.131, 12.081, 7.263], [10.118, 0.219, 11.227], [10.298, 2.516, 11.551], [1.576, 7.646, 9.558], [11.39, 1.621, 6.458], [6.554, 11.428, 11.599], [1.808, 11.124, 6.524], [1.462, 4.055, 4.622], [7.611, 5.798, 5.176], [6.416, 7.843, 8.1], [5.281, 5.232, 10.458], [1.825, 3.508, 9.088]]}}, "structure_relaxed_by_dft": {"cubic_cell_side_angstrom": 12.252, "positions_angstrom": {"H": [[5.06, 2.641, 9.393], [6.63, 4.671, 7.827], [7.987, 6.033, 6.531], [4.164, 4.359, 10.75], [12.177, 4.395, 7.517], [7.398, 7.221, 1.132], [8.633, 4.106, 11.513], [7.26, 1.567, 9.664], [10.009, 7.309, 0.289], [10.061, 5.329, 7.351], [4.614, 1.674, 7.008], [8.052, 4.057, 3.01], [5.917, 7.824, 12.073], [6.636, 5.721, 1.432], [6.509, 4.89, 10.966], [9.754, 5.179, 1.812], [9.07, 4.014, 6.5], [7.377, 4.385, 4.987], [9.001, 6.53, 9.03], [6.083, 2.892, 6.261], [4.947, 4.299, 0.504], [9.774, 6.807, 6.152], [9.37, 3.317, 8.806]], "N": [[8.856, 3.324, 12.123], [10.382, 4.114, 4.181], [6.156, 6.731, 4.833], [8.146, 8.573, 5.258], [0.648, 10.96, 10.2], [8.708, 6.325, 3.925], [2.465, 0.339, 7.374]], "Si": [[8.386, 1.66, 4.637], [0.37, 7.017, 6.119], [2.353, 10.988, 10.499], [6.086, 11.408, 5.998], [3.528, 9.415, 3.223], [2.911, 11.777, 0.338], [3.045, 7.177, 3.308], [10.651, 3.325, 9.58], [2.905, 3.059, 3.19], [6.466, 8.234, 5.64], [10.892, 9.062, 3.462], [7.407, 8.521, 1.841], [4.663, 10.314, 12.087], [8.38, 11.628, 2.342], [4.613, 5.996, 4.58], [4.74, 9.668, 5.196], [3.598, 8.937, 10.356], [12.158, 9.54, 1.451], [7.634, 2.715, 0.944], [11.358, 1.559, 2.333], [9.851, 3.175, 5.568], [11.493, 8.955, 5.689], [11.975, 10.609, 7.158], [0.021, 0.345, 10.452], [4.928, 9.416, 8.592], [6.065, 4.355, 1.482], [3.039, 1.057, 4.266], [3.886, 1.606, 12.158], [8.765, 8.042, 3.686], [0.236, 1.757, 0.267], [9.24, 4.917, 3.159], [11.282, 6.578, 12.222], [2.898, 6.915, 1.002], [0.944, 7.986, 0.029], [11.399, 5.509, 10.069], [0.969, 6.294, 3.913], [8.283, 10.225, 0.559], [0.135, 2.013, 8.709], [5.381, 9.666, 1.929], [5.234, 0.52, 4.395], [3.725, 2.164, 9.861], [0.021, 5.422, 1.79], [1.86, 4.988, 0.389], [11.449, 5.692, 7.678], [8.727, 7.959, 8.692], [5.602, 5.692, 8.192], [5.021, 3.979, 3.498], [1.423, 5.378, 10.362], [7.17, 0.081, 9.532], [3.385, 0.108, 8.855], [4.596, 7.27, 11.689], [3.289, 9.351, 6.929], [3.222, 1.645, 6.478], [11.601, 0.452, 4.382], [6.086, 11.874, 2.49], [9.867, 11.089, 4.017], [3.774, 5.635, 6.743], [5.484, 11.602, 8.214], [9.01, 1.549, 2.384], [9.305, 11.591, 9.303], [2.275, 2.838, 0.967], [6.044, 1.011, 0.577], [11.789, 3.637, 3.262], [2.408, 3.785, 6.757], [10.455, 10.296, 12.167], [1.821, 10.743, 2.219], [9.433, 8.214, 6.427], [8.426, 11.784, 5.683], [12.249, 9.595, 9.249], [2.289, 7.33, 7.391], [10.036, 9.45, 9.971], [1.421, 11.722, 4.285], [6.243, 2.53, 4.825], [10.155, 12.122, 7.255], [10.135, 0.177, 11.274], [10.289, 2.455, 11.653], [1.581, 7.758, 9.75], [11.386, 1.699, 6.496], [6.65, 11.397, 11.554], [1.852, 11.173, 6.553], [1.392, 4.095, 4.604], [7.577, 5.833, 5.13], [6.478, 7.861, 7.983], [5.192, 5.385, 10.449], [1.943, 3.493, 9.022]]}}, "run_times": ["melt and quenches on learned NEPs in LAMMPS, and an anneal on PET-MAD-S 1.6, 6 runs (115 to 116 atoms): 2,722 to 6,057 s each on 4 vCPUs (AMD EPYC, Intel Xeon).", "r²SCAN+rVV10 relaxation in VASP, 6 runs (115 to 116 atoms): 495 to 3,394 s each on 16 vCPUs (AMD EPYC, Intel Xeon).", "r²SCAN response to a field in VASP, with no result, 2 runs: 101 to 151 s each on 16 vCPUs (AMD EPYC).", "r²SCAN+rVV10 elastic constants in VASP, 6 runs (115 to 116 atoms): 875 to 2,299 s each on 16 vCPUs (AMD EPYC, Intel Xeon).", "HSE06 levels in VASP, 4 runs (115 to 116 atoms): 118 to 176 s each on 16 vCPUs (AMD EPYC).", "r²SCAN optical spectrum in VASP, 4 runs (115 to 116 atoms): 476 to 959 s each on 16 vCPUs (AMD EPYC).", "r²SCAN response to a field in VASP, 2 runs (115 to 116 atoms): 1,580 to 2,349 s each on 16 vCPUs (Intel Xeon).", "r²SCAN+rVV10 force constants in VASP, 2 runs (115 to 116 atoms): 585 to 823 s each on 16 vCPUs (Intel Xeon)."]}